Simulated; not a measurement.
{"formula": "RhZn4", "space_group": "I4/m", "property": "electric field gradients and quadrupole couplings", "method": {"name": "r²SCAN", "program": "dft", "known_error": "In our tests on 74 crystals, 83 quadrupole couplings of various elements lay typically 10% from the measured ones, and within 25% four times in five, though small ones can be far off."}, "notes": ["The gradients are for atoms at rest. Vzz is the tensor's principal value of largest size. A coupling is the size of eQVzz/h, for the isotope's tabulated quadrupole moment Q (Stone, IAEA, INDC(NDS)-0833, 2021)."], "caution": "Some of these results are doubtful; see the notes after them.", "values": {"sites": {"Rh": {"Vzz_1e21_V_per_m2": 3.54, "asymmetry": 0.0}, "Zn": {"Vzz_1e21_V_per_m2": -4.09, "asymmetry": 1.0, "isotope": "67Zn", "quadrupole_coupling_size_MHz": 12.1, "highest_NQR_line_MHz": 3.19}}}, "structure": {"cell": {"a": 6.085, "c": 3.677}, "sites": [["Rh", "2a", 0, 0, 0], ["Zn", "8h", 0.2048, 0.3981, 0]], "relaxed_in": "r²SCAN", "starting_structure": "a calculated one from the Alexandria database"}, "ground_state": {"method": "r²SCAN", "program": "dft", "energy_above_hull_meV_per_atom": 40, "magnetic_order": "none"}, "notes_on_the_results": {"notes": ["At Rh, a coarser mesh of k-points may change the gradient by up to a quarter, or by 0.04 × 10²¹ V/m² where it is small.", "Where the asymmetry is near 1, Vzz's sign and axis say little."]}, "run_times": {"this_property": ["r²SCAN single point with electric field gradients (5 atoms, 6,000 k-points): 11 s on 16 vCPUs (AMD EPYC).", "r²SCAN single point with electric field gradients (5 atoms, 2,916 k-points): 22 s on 4 vCPUs (AMD EPYC).", "Together these used 4.4 vCPU-minutes."]}}